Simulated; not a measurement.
{"material": "amorphous SiO₂/largely crystalline HfO₂ with an oxide layer of 75% Th and 25% Ba", "family": "dipole layers between amorphous silica and largely crystalline hafnia", "design": {"dopant": "Th", "codopant": "Ba", "share": 25}, "added_cations_1e14_per_cm2": {"Ba": 1.81, "Th": 5.44}, "method": "Learned potentials made this structure. NEP89 quenched the two films, and PET-MAD relaxed them, and then, with every mass set to 25 u, melted the middle of the stack at 5000 K, held it at 3200 K for 4.5 ps, cooled it to 1400 K in 9 ps and then to 100 K, and relaxed it. r²SCAN at 500 eV (PAW, Γ point, dipole correction) then relaxed it for up to 12 steps, towards 0.12 eV/Å. Atoms tagged 0 stayed where the potentials put them, and those tagged 2 moved as one body. The undoped stacks' and crystalline oxides' values were calculated beforehand in the DFT code, with the same PAW files. A threshold shift is the vacuum step of a blank, which is the same stack with a layer of HfO₂, less this stack's.", "check_against_measurements": "This method missed its check: for six elements, differences between mean shifts were 0.32 V off, where 0.25 was allowed and predicting no change gives 0.44. That supports a large change's direction, and not its size. The other quantities are unchecked. No measured shift was compared for Ba. No measured shift was compared for Th.", "limits": "There is no silicon channel, gate metal or fixed charge, and the layer was put at the interface by hand. The potentials have no explicit long-range electrostatics. PET-MAD's energies favour large dipoles more than r²SCAN's do, so it probably exaggerates differences between layers. The slab's free faces can set its gap. The melt's height is fixed by an assumed volume for each oxide, which the added thickness mostly repeats.", "note": "This is one small glass. Its step scatters from glass to glass by 0.6 to 1.2 V, depending on the layer, so only the mean of many is a prediction. A state's shares are as the DFT code divides it among the atoms, and another division would give other shares.", "zero_of_the_shifts": "The blank only adds HfO₂ to HfO₂, which should shift nothing, yet its vacuum step lies 0.26 ± 0.05 V from that of the stack with no layer, for an unknown cause. So the zero of these shifts is unsure by about that much, and those from the blank were mostly more negative than the measured ones.", "threshold_shift_of_all_cells_V": {"mean": -0.793, "standard_error": 0.072, "cells": 128, "mean_from_the_stack_with_no_layer": -0.529}, "r2SCAN": {"vacuum_step_hafnia_less_silica_eV": -1.273, "slab_gap_eV": 4.275, "highest_filled_state_shares": {"Si": 0.01, "O": 0.95, "Hf": 0.03, "Th": 0.01, "Ba": 0.0}, "lowest_empty_state_shares": {"Si": 0.0, "O": 0.39, "Hf": 0.6, "Th": 0.0, "Ba": 0.0}, "threshold_shift_V": 0.652, "largest_force_left_eV_per_angstrom": 0.069, "dopants": {"Ba": {"effective_coordination_number": 4.22, "oxygen_bond_angstrom": 2.645, "share_of_its_oxygens_on_Si": 0.91, "share_of_its_oxygens_on_Hf": 0.0}, "Th": {"effective_coordination_number": 5.99, "oxygen_bond_angstrom": 2.351, "share_of_its_oxygens_on_Si": 0.48, "share_of_its_oxygens_on_Hf": 0.55}}, "Si_O_Si_bridges": 39, "oxygens_on_one_Si": 20, "O_O_bonds": 0}, "structure_from_the_learned_potentials": {"cell_angstrom": [10.5, 10.5, 30.0], "elements": "Si O O Si Si O O O O Si O O O Si O Si O Si O O O O Si O Si Si Si Si O O Si O O O Si Si Si Si O O O O Si O O O Si O O O O O O O O Si O O O O O O O O O Si O Si O Si O Si O O O Hf O O Hf O Hf Hf Hf O O Hf Hf O Hf O O O Hf O Hf O O O O O Hf Hf O O Hf O Hf O O O O O O Hf Hf O O Hf O O O O O Hf O Hf O O O Hf O Hf O O O Hf Hf O O Hf O O O O Th Th Th O Ba O Th Th O O O Th O O Ba O O O O O O O", "tags": "0111101011101010110111000111001100110100100001010011111111011110001000012122112121212112222112111121222122111121111221221211222222122112121121211111111111111111111111", "positions_angstrom": [[6.169, 8.598, 8.598], [2.807, 0.09, 15.588], [9.612, 3.113, 9.932], [2.212, 9.812, 11.943], [1.717, 3.47, 15.152], [3.147, 6.063, 6.838], [0.745, 6.486, 11.26], [7.966, 6.501, 6.095], [8.473, 6.913, 10.844], [9.638, 9.988, 11.177], [5.339, 5.782, 14.908], [3.481, 0.656, 8.258], [5.901, 10.484, 14.648], [1.668, 5.991, 7.529], [1.878, 8.837, 10.641], [1.436, 3.488, 6.229], [5.488, 8.113, 9.969], [2.261, 9.176, 15.064], [7.749, 8.847, 8.789], [8.852, 2.96, 17.144], [4.999, 1.436, 10.235], [3.441, 6.928, 11.13], [9.06, 3.06, 6.575], [9.16, 4.525, 7.22], [2.323, 1.757, 8.446], [9.822, 3.337, 11.547], [6.14, 1.127, 15.782], [1.96, 7.234, 10.499], [2.502, 4.258, 5.216], [5.231, 5.897, 5.438], [8.799, 7.832, 9.514], [0.984, 2.401, 16.174], [0.892, 1.212, 8.968], [1.892, 6.64, 9.008], [9.746, 6.427, 11.841], [5.986, 4.781, 19.836], [6.396, 6.218, 6.582], [4.569, 8.119, 11.322], [6.425, 4.864, 7.52], [9.197, 1.808, 7.608], [8.376, 9.77, 12.183], [5.918, 7.503, 7.438], [6.14, 3.351, 6.943], [2.119, 2.193, 6.894], [5.834, 2.175, 8.012], [3.02, 2.924, 9.366], [3.899, 4.96, 5.866], [5.527, 7.668, 12.536], [10.445, 3.09, 5.635], [4.702, 3.563, 6.194], [9.295, 0.728, 15.28], [2.361, 0.926, 11.756], [9.628, 7.212, 13.208], [0.92, 3.165, 11.735], [6.797, 2.493, 15.078], [4.302, 2.995, 10.393], [3.644, 3.111, 11.888], [9.18, 0.687, 10.153], [7.493, 2.953, 6.06], [2.166, 2.52, 13.9], [9.336, 4.851, 11.967], [9.932, 8.792, 10.101], [7.356, 8.286, 18.919], [9.209, 6.753, 8.426], [0.376, 6.528, 6.608], [5.028, 0.92, 8.677], [0.379, 10.049, 12.221], [9.854, 1.72, 9.091], [5.696, 10.062, 8.177], [9.309, 6.097, 6.978], [1.32, 4.409, 7.589], [2.228, 2.416, 12.314], [7.268, 10.013, 22.966], [0.099, 3.292, 19.004], [2.014, 2.278, 24.732], [5.518, 3.649, 23.256], [3.575, 0.663, 18.728], [10.268, 5.644, 19.754], [3.77, 6.233, 24.359], [1.966, 8.65, 21.159], [2.018, 3.648, 23.258], [2.733, 1.549, 16.985], [9.017, 8.899, 23.259], [7.015, 3.458, 19.106], [5.52, 5.087, 24.782], [7.15, 2.111, 20.608], [0.35, 7.31, 20.659], [7.266, 7.487, 22.775], [0.27, 6.234, 24.359], [0.265, 7.486, 22.774], [9.017, 7.529, 24.732], [7.534, 7.803, 15.037], [1.945, 9.988, 19.424], [5.519, 10.338, 24.782], [1.667, 4.646, 19.17], [5.591, 8.706, 21.054], [9.19, 8.823, 16.89], [9.506, 6.213, 17.288], [2.015, 7.528, 24.734], [5.781, 8.269, 16.975], [2.017, 8.898, 23.26], [7.269, 6.234, 24.358], [3.762, 7.486, 22.776], [3.095, 3.752, 15.943], [0.268, 0.985, 24.356], [0.268, 10.012, 22.968], [0.311, 2.145, 20.684], [4.934, 4.895, 18.601], [5.374, 1.08, 20.51], [0.709, 8.289, 18.883], [0.264, 2.236, 22.772], [2.145, 0.934, 20.855], [0.752, 8.653, 15.458], [0.599, 7.36, 17.13], [7.205, 7.432, 20.688], [9.018, 10.337, 24.782], [3.761, 2.236, 22.773], [7.662, 7.415, 17.033], [0.269, 4.763, 22.969], [2.018, 10.336, 24.783], [1.976, 3.481, 21.078], [5.515, 2.279, 24.728], [2.24, 6.159, 20.436], [3.777, 7.419, 20.673], [2.02, 5.086, 24.784], [3.768, 0.985, 24.357], [9.015, 2.279, 24.728], [3.768, 4.762, 22.969], [5.515, 7.529, 24.73], [9.018, 3.65, 23.256], [8.984, 3.016, 21.128], [7.268, 0.986, 24.355], [3.767, 10.012, 22.969], [7.746, 0.619, 19.49], [1.236, 0.283, 17.704], [5.517, 8.9, 23.258], [3.64, 2.149, 20.402], [7.263, 2.238, 22.772], [5.492, 3.628, 21.02], [8.818, 4.558, 18.482], [9.019, 5.088, 24.782], [9.065, 8.204, 21.115], [7.269, 4.765, 22.966], [3.625, 8.658, 19.143], [9.24, 9.111, 14.305], [9.237, 2.911, 14.992], [9.338, 0.522, 17.744], [7.258, 5.378, 17.125], [6.457, 5.355, 12.118], [1.732, 5.826, 17.583], [5.302, 4.293, 16.472], [5.195, 8.077, 14.816], [2.36, 9.137, 13.445], [2.896, 3.048, 18.683], [0.492, 4.404, 14.713], [5.672, 9.943, 18.772], [3.132, 7.978, 15.702], [5.461, 4.049, 10.343], [6.509, 0.991, 12.334], [3.974, 9.574, 11.652], [6.996, 0.462, 17.006], [4.815, 1.755, 16.541], [5.401, 6.177, 20.685], [7.531, 5.591, 19.868], [8.926, 2.481, 12.599], [10.407, 0.402, 19.848]]}, "structure_after_r2SCAN": {"cell_angstrom": [10.5, 10.5, 30.0], "elements": "Si O O Si Si O O O O Si O O O Si O Si O Si O O O O Si O Si Si Si Si O O Si O O O Si Si Si Si O O O O Si O O O Si O O O O O O O O Si O O O O O O O O O Si O Si O Si O Si O O O Hf O O Hf O Hf Hf Hf O O Hf Hf O Hf O O O Hf O Hf O O O O O Hf Hf O O Hf O Hf O O O O O O Hf Hf O O Hf O O O O O Hf O Hf O O O Hf O Hf O O O Hf Hf O O Hf O O O O Th Th Th O Ba O Th Th O O O Th O O Ba O O O O O O O", "tags": "0111101011101010110111000111001100110100100001010011111111011110001000012122112121212112222112111121222122111121111221221211222222122112121121211111111111111111111111", "positions_angstrom": [[6.169, 8.598, 8.598], [2.882, -0.314, 15.625], [9.627, 3.106, 9.93], [2.211, 9.744, 11.941], [1.768, 3.215, 15.219], [3.147, 6.063, 6.838], [0.776, 6.453, 11.258], [7.966, 6.501, 6.095], [8.506, 6.877, 10.837], [9.656, 9.982, 11.17], [5.477, 5.467, 14.834], [3.481, 0.656, 8.258], [5.996, 10.151, 14.652], [1.668, 5.991, 7.529], [1.936, 8.806, 10.604], [1.436, 3.488, 6.229], [5.488, 8.12, 9.97], [2.251, 8.836, 15.009], [7.749, 8.847, 8.789], [8.881, 2.679, 17.116], [4.99, 1.435, 10.234], [3.461, 6.854, 11.13], [9.06, 3.06, 6.575], [9.16, 4.525, 7.22], [2.323, 1.757, 8.446], [9.828, 3.265, 11.552], [6.188, 0.803, 15.791], [1.992, 7.202, 10.502], [2.502, 4.258, 5.216], [5.231, 5.897, 5.438], [8.802, 7.828, 9.52], [1.075, 2.081, 16.194], [0.892, 1.212, 8.968], [1.892, 6.64, 9.008], [9.774, 6.359, 11.811], [5.982, 4.36, 19.836], [6.396, 6.218, 6.582], [4.607, 8.016, 11.344], [6.425, 4.864, 7.52], [9.197, 1.808, 7.608], [8.428, 9.706, 12.208], [5.918, 7.503, 7.438], [6.14, 3.351, 6.943], [2.119, 2.193, 6.894], [5.834, 2.175, 8.012], [3.004, 2.923, 9.371], [3.899, 4.96, 5.866], [5.6, 7.506, 12.51], [10.445, 3.09, 5.635], [4.702, 3.563, 6.194], [9.354, 0.481, 15.317], [2.479, 0.844, 11.733], [9.653, 7.078, 13.212], [0.911, 3.027, 11.778], [6.824, 2.176, 15.082], [4.282, 2.988, 10.404], [3.625, 3.082, 11.904], [9.172, 0.673, 10.142], [7.493, 2.953, 6.06], [2.188, 2.306, 13.918], [9.376, 4.787, 11.942], [9.945, 8.783, 10.092], [7.345, 7.876, 18.962], [9.209, 6.753, 8.426], [0.376, 6.528, 6.608], [5.028, 0.92, 8.677], [0.43, 10.083, 12.153], [9.854, 1.72, 9.091], [5.696, 10.062, 8.177], [9.309, 6.097, 6.978], [1.32, 4.409, 7.589], [2.249, 2.31, 12.328], [7.27, 9.556, 22.989], [0.086, 2.862, 19.025], [2.016, 1.82, 24.755], [5.52, 3.192, 23.279], [3.613, 0.266, 18.739], [10.26, 5.237, 19.763], [3.772, 5.776, 24.382], [1.97, 8.234, 21.179], [2.02, 3.19, 23.282], [2.767, 1.164, 17.002], [9.019, 8.442, 23.282], [7.03, 3.054, 19.105], [5.522, 4.63, 24.806], [7.168, 1.713, 20.62], [0.355, 6.902, 20.663], [7.268, 7.03, 22.798], [0.272, 5.777, 24.382], [0.267, 7.029, 22.798], [9.02, 7.072, 24.755], [7.566, 7.513, 15.065], [1.964, 9.593, 19.438], [5.521, 9.88, 24.805], [1.66, 4.24, 19.165], [5.586, 8.269, 21.089], [9.203, 8.547, 16.922], [9.498, 5.925, 17.326], [2.017, 7.07, 24.757], [5.791, 7.979, 16.989], [2.019, 8.441, 23.283], [7.271, 5.777, 24.381], [3.764, 7.029, 22.799], [3.159, 3.524, 15.96], [0.27, 0.528, 24.38], [0.27, 9.555, 22.992], [0.33, 1.737, 20.711], [4.944, 4.452, 18.586], [5.39, 0.679, 20.528], [0.729, 7.892, 18.896], [0.266, 1.779, 22.796], [2.173, 0.526, 20.871], [0.748, 8.372, 15.477], [0.611, 7.02, 17.118], [7.195, 7.002, 20.714], [9.02, 9.88, 24.805], [3.763, 1.779, 22.796], [7.698, 7.119, 17.06], [0.271, 4.306, 22.992], [2.02, 9.879, 24.806], [1.981, 3.068, 21.097], [5.517, 1.822, 24.751], [2.243, 5.748, 20.426], [3.773, 7.01, 20.689], [2.022, 4.629, 24.807], [3.77, 0.528, 24.38], [9.017, 1.822, 24.751], [3.77, 4.305, 22.992], [5.517, 7.071, 24.754], [9.02, 3.193, 23.28], [8.994, 2.586, 21.169], [7.27, 0.528, 24.378], [3.769, 9.555, 22.992], [7.771, 0.244, 19.501], [1.275, -0.089, 17.718], [5.519, 8.443, 23.281], [3.656, 1.745, 20.41], [7.265, 1.781, 22.795], [5.497, 3.218, 21.032], [8.813, 4.224, 18.481], [9.021, 4.63, 24.805], [9.063, 7.762, 21.139], [7.271, 4.308, 22.99], [3.643, 8.256, 19.163], [9.211, 8.908, 14.345], [9.278, 2.644, 14.963], [9.39, 0.255, 17.761], [7.262, 5.081, 17.174], [6.533, 5.175, 12.154], [1.687, 5.458, 17.606], [5.371, 3.959, 16.436], [5.247, 7.757, 14.825], [2.234, 8.966, 13.397], [2.879, 2.639, 18.699], [0.523, 4.153, 14.828], [5.688, 9.56, 18.794], [3.114, 7.566, 15.508], [5.417, 4.059, 10.32], [6.371, 0.722, 12.342], [4.019, 9.454, 11.771], [7.029, 0.153, 17.023], [4.836, 1.418, 16.51], [5.378, 5.756, 20.67], [7.528, 5.161, 19.928], [8.887, 2.423, 12.579], [10.442, 0.002, 19.864]]}, "run_times": ["melt and quench of 2 cells with the learned potential PET-MAD, 64 runs (166 atoms): 2,287 to 4,981 s each on 4 vCPUs (AMD EPYC, Intel Xeon).", "r²SCAN relaxation, 128 runs (166 atoms): 161 to 1,592 s each on 16 vCPUs (AMD EPYC, Intel Xeon).", "HSE06 single point, 4 runs (166 atoms): 442 to 631 s each on 16 vCPUs (AMD EPYC)."]}